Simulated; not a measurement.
{"formula": "Ti2CBi", "space_group": "P6_3/mmc", "property": "relaxed structure and formation energy", "method": {"name": "r²SCAN", "program": "our DFT code", "known_error": "On compounds other than oxides and halides in our tests, it missed measured formation enthalpies by 0.06 eV per atom and volumes by 1.6% on average. Its competing phases and elements may have used any of our builds. Put on one zero, their energies agreed within 0.13 meV per atom in nine of ten, but about one magnetic run in fifty ended in another state."}, "notes": ["A learned potential took the relaxation's first steps, and DFT finished it. No distortion of lower symmetry was looked for, except any that an order of spins or orbitals brings, so the crystal may be unstable against one.", "The values with spin–orbit coupling rest on a further run, with no atom moved. All the others leave it out. In our tests on six compounds, our DFT code and VASP differed by 0.01 eV per atom on average in the coupling's effect on the formation energy.", "The hull is built from a list of measured and predicted phases of these elements, in the same method. Most of those were relaxed by a learned potential and then loosely by DFT, which in a few left the potential's cell as it was.", "In our tests the cohesive energies of 22 transition metals missed by 0.4 eV per atom on average, and a compound carries its elements' errors in proportion.", "Without spin–orbit coupling, which lowers free atoms of Tl, Pb, Bi and Po, the cohesive energy is too high.", "The states at the Fermi level are averaged over about 0.1 eV.", "The formation energy is relative to ω-Ti (lower in r²SCAN than its usual form), graphite and rhombohedral Bi."], "values": {"formation_energy_eV_per_atom": -0.612, "energy_above_hull_meV_per_atom": 61, "cohesive_energy_eV_per_atom": 5.43, "band_gap_eV": 0.0, "states_at_fermi_level_per_eV_per_atom": 0.75, "unenhanced_sommerfeld_coefficient_mJ_per_K2_per_mol_of_atoms": 1.76, "density_g_per_cm3": 8.27, "volume_Å3_per_atom": 15.9, "magnetic_order": "none", "formation_energy_with_spin_orbit_eV_per_atom": -0.593, "band_gap_with_spin_orbit_eV": 0.0, "states_at_fermi_level_with_spin_orbit_per_eV_per_atom": 0.74, "dimensions_of_bonding": 3, "is_polar": false, "nearest_neighbours_Å": {"Ti–C": 2.16, "Ti–Bi": 3.03}, "neighbours": {"Ti": "3 C at 2.16 Å, 9 Ti (3 at 2.81 and 6 at 3.29 Å) and 3 Bi at 3.03 Å", "C": "6 Ti at 2.16 Å [CTi₆ octahedron, angles 81 to 99°]", "Bi": "6 Ti at 3.03 Å and 6 Bi at 3.29 Å [anticuboctahedron]"}, "lowest_mixture_of_other_formulas": [{"formula": "Ti6C5", "space_group": "C2/m", "share_of_atoms": 0.55, "formation_energy_eV_per_atom": -0.984, "structure_is_from": "Alexandria"}, {"formula": "Ti8Bi9", "space_group": "P4/nmm", "share_of_atoms": 0.364, "formation_energy_eV_per_atom": -0.227, "structure_is_from": "the Materials Project"}, {"formula": "TiBi2", "space_group": "I4/mcm", "share_of_atoms": 0.086, "formation_energy_eV_per_atom": -0.164, "structure_is_by_analogy": true}], "energy_above_that_mixture_meV_per_atom": 27}, "structure": {"cell": {"a": 3.288, "c": 13.584}, "sites": [["Ti", "4f", "1/3", "2/3", 0.5764], ["C", "2a", 0, 0, 0], ["Bi", "2c", "1/3", "2/3", 0.25]], "relaxed_in": "r²SCAN", "before_relaxation": {"source": "a calculated one, made by putting other elements into a structure from the Materials Project or the Crystallography Open Database and relaxing it with the learned potential PET-OMat", "space_group": "P6_3/mmc", "cell": {"a": 3.31, "c": 13.517}, "sites": [["Ti", "4f", "1/3", "2/3", 0.5769], ["C", "2a", 0, 0, 0], ["Bi", "2c", "1/3", "2/3", 0.25]]}}, "notes_on_the_results": {"notes": ["Through its 3 C, Ti shares edges with 3 Ti, and corners with 9 Ti (Ti–C–Ti 99 to 180°). That count leaves out Bi.", "The crystal lies 61 meV per atom above another structure of this formula, one built by analogy with a form of Ti₂AuC, in space group P2_1/m. That structure has a formation energy of −0.673 eV per atom and 18.3 Å³ per atom, and is listed with 8 atoms in its primitive cell. On its own mesh of k-points, that structure's gap is zero in r²SCAN.", "The relaxed crystal is itself among the listed phases, one from Alexandria.", "No lower state came from starting with parallel or opposed spins."]}, "run_times": {"relaxation_and_ground_state": ["The learned potential PET-MAD, first guess at the structure, which DFT may not use (8 atoms): 10 s on 4 vCPUs (Intel Xeon).", "Our DFT code, r²SCAN single point, 12 runs: from 4 s (8 atoms, 324 k-points, light settings) to 72 s (16 atoms, 162 k-points, spin-polarised, light settings) on 4 vCPUs, summing to 3.4 min.", "Our DFT code, r²SCAN relaxation, 2 runs (8 atoms): 10 s (363 k-points, 5 steps) and 13 s (900 k-points, 6 steps) on 4 vCPUs (AMD EPYC).", "Our DFT code, r²SCAN single point with band energies (8 atoms, 432 k-points, bands at 150 k-points): 10 s on 4 vCPUs (Intel Xeon 6975P-C).", "Our DFT code, r²SCAN single point with density of states (8 atoms, 243 k-points, 1,944-point k-mesh for the density of states): 21 s on 4 vCPUs (Intel Xeon Platinum 8488C).", "Our DFT code, r²SCAN+SOC single point with density of states (8 atoms, 243 k-points, 1,944-point k-mesh for the density of states): 25 s on 4 vCPUs (Intel Xeon 6975P-C).", "Together these used 19 vCPU-minutes."]}}